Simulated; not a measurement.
{"formula": "Fe4Al11", "space_group": "P-1", "property": "plasma frequency and Fermi velocity", "method": {"name": "r²SCAN", "program": "The DFT code and BoltzTraP2 26.3.1", "known_error": "In our tests on 28 metals, its plasma frequencies missed the measured ones by 13% in the median and were mostly too high, most of all in the magnets Fe and FeSn, at 1.7 and 2.6 times the measured."}, "notes": ["BoltzTraP2 interpolated the bands from 4396 irreducible k-points. The sums over the Fermi surface are at 300 K, without spin–orbit coupling. The plasma frequency is Drude's, unscreened. All electrons are taken to have one mean free path λ, which isn't calculated. Correlations that make electrons heavier are left out.", "These are the figures of the magnetic order that is given, and can change much with that order.", "The remaining notes are on the crystal's structure and ground state.", "r²SCAN puts the magnetic metals Cr, Fe and Co too low in energy beside many of their compounds, so one that has been made can seem unstable, most of all where that element is among its competing phases.", "r²SCAN can give a metal moments that are too large, or that the real one lacks, and can choose the wrong order."], "caution": "The crystal's structure or ground state is in some doubt; see the notes after the results.", "structure": {"cell": {"a": 4.967, "b": 4.97, "c": 8.656, "alpha": 75.23, "beta": 89.34, "gamma": 79.89}, "sites": [["Fe", "2i", 0.2934, 0.846, 0.6006], ["Fe", "2i", 0.3301, 0.6174, 0.1313], ["Al", "1a", 0, 0, 0], ["Al", "2i", 0.0458, 0.8253, 0.3228], ["Al", "2i", 0.1569, 0.5322, 0.87], ["Al", "2i", 0.1938, 0.2704, 0.3733], ["Al", "2i", 0.4359, 0.3279, 0.6284], ["Al", "2i", 0.4841, 0.1127, 0.1249]], "relaxed_in": "r²SCAN", "starting_structure": "a guess, made by putting other elements into another crystal's structure, and relaxing or resizing it with learned potentials"}, "values": {"plasma_frequency_eV": 2.41, "rms_fermi_velocity_1e5_m_per_s": 4.11, "resistivity_times_mean_free_path_1e-16_ohm_m2": 39.9, "lowest_plasma_frequency_eV": 2.0, "highest_plasma_frequency_eV": 2.79, "resistivity_times_mean_free_path_along_best_axis_1e-16_ohm_m2": 31.6, "resistivity_times_mean_free_path_along_worst_axis_1e-16_ohm_m2": 52.6, "spin_polarisation_of_current_percent": 100}, "ground_state": {"method": "r²SCAN", "program": "dft", "energy_above_hull_meV_per_atom": 24, "magnetic_order": "ferromagnetic", "kind_of_order_is_decided_in_this_method": false}, "notes_on_the_results": {"notes": ["The plasma frequency is 2.79 eV at 31° from the normal to the ac plane, 2.38 at 25° from c and 2.00 at 19° from a, with a root mean square of 2.41.", "The resistivity times λ is 31.6 × 10⁻¹⁶ Ω m² at 35° from the normal to the ac plane, 40.8 at 27° from c and 52.6 at 24° from a, with a harmonic mean of 39.9.", "The mean plasma frequency is 2.41 eV for the majority spin and 0.11 eV for the minority spin, which add in squares. In these sums the two spins have 0.16 and 0.02 states per eV and atom, with root-mean-square velocities of 4.30 and 0.64 × 10⁵ m/s. With one relaxation time, the current's spin polarisation is 100%, in favour of the majority spin.", "The remaining notes are on the crystal's structure and ground state.", "The magnetic order is undecided, since the lowest states are too close to rank with confidence."]}, "run_times": {"this_property": ["r²SCAN single point with band energies, 15 runs (15 atoms, 500 k-points, spin-polarised): from 41 s (bands at 196 k-points) to 58 s (bands at 628 k-points) on 16 vCPUs (AMD EPYC), summing to 12 min.", "BoltzTraP2, band interpolation and Boltzmann transport, 3 runs (15 atoms): from 4 s (9 bands, 196 irreducible k-points) to 13 s (10 bands, 1,540 irreducible k-points) on 4 vCPUs (AMD EPYC), summing to 22 s.", "BoltzTraP2, band interpolation and Boltzmann transport (15 atoms, 10 bands, 4,396 irreducible k-points): 54 s on 32 vCPUs (AMD EPYC).", "Together these used 3.8 vCPU-hours."]}}